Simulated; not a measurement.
{"formula": "LaYO3", "space_group": "Pnma", "property": "surface energy and band edges", "of": {"face": "(1 0 0)", "termination": "2 O, with LaO at 0.85 Å beneath it as cut"}, "method": {"name": "r²SCAN on a slab, with HSE06 for the band edges that are marked so", "program": "dft", "known_error": "In our tests on ten faces, ionisation energies were on average 0.4 eV off in HSE06 and 0.8 in r²SCAN, and up to 1.1 and 1.7 too low (MgO), and seven faces' affinities 0.3 and 0.4 eV off on average, and up to 0.9 and 1.2; the surface energy is untested."}, "notes": ["The band edges are the crystal's own, and leave out the face's states in the gap.", "The cut breaks 12.0 La–O (2.53 to 2.79 Å) and 8.0 Y–O (2.26 Å) bonds per nm², for the two new faces together.", "The slab is bare and stoichiometric. A learned potential (PET-OMat) chose its cut and starting positions, from which r²SCAN relaxed it, with its middle held. A reconstruction may have been missed.", "The remaining notes are on the crystal's structure and ground state.", "The gap in r²SCAN is typically 20 to 30% too narrow, by our tests."], "structure": {"cell": {"a": 6.089, "b": 8.526, "c": 5.885}, "sites": [["La", "4c", 0.0489, 0.25, 0.4844], ["Y", "4a", 0, 0, 0], ["O", "4c", 0.4405, 0.25, 0.6296], ["O", "8d", 0.1938, 0.569, 0.692]], "relaxed_in": "r²SCAN", "starting_structure": "a calculated one from the Materials Project", "slab": {"atoms": 60, "thickness_A": 18.3, "surface_cell": {"a": 5.89, "b": 8.53, "gamma": 90.0}}}, "values": {"surface_energy_J_per_m2": 1.11, "ionisation_energy_eV": 5.73, "electron_affinity_eV": 0.76, "ionisation_energy_hse06_eV": 6.4, "electron_affinity_hse06_eV": 0.09, "gap_at_face_eV": 3.59, "filled_surface_states_above_valence_top_eV": 0.38, "empty_surface_states_below_conduction_bottom_eV": 1.0, "tensile_surface_stress_averaged_over_directions_N_per_m": 0.8, "outer_atoms_move_out_from_slab_middle_A": {"O": -0.4}}, "ground_state": {"method": "r²SCAN", "program": "dft", "energy_above_hull_meV_per_atom": 16, "magnetic_order": "none"}, "run_times": {"this_property": ["The learned potential PET-OMat, screening and relaxations of candidate slabs, 3 runs (at most 128 atoms): from 58 s (1 face) to 7.0 min (13 faces) on 16 vCPUs (AMD EPYC), summing to 9.9 min.", "r²SCAN relaxation in a fixed cell, 6 runs (cell with vacuum): from 80 s (40 atoms, 9 k-points, 8 steps) to 12 min (120 atoms, 4 k-points, 10 steps) on 16 vCPUs, summing to 26 min.", "r²SCAN single point, 6 runs: from 17 s (20 atoms, 48 k-points) to 2.2 min (40 atoms, 12 k-points, cell with vacuum) on 4 vCPUs (AMD EPYC), summing to 6.9 min.", "r²SCAN single point, 9 runs: from 17 s (20 atoms, 720 k-points) to 10 min (60 atoms, 90 k-points, cell with vacuum) on 16 vCPUs, summing to 18 min.", "r²SCAN single point with band energies, 3 runs (cell with vacuum): from 2.1 min (60 atoms, 12 k-points, bands at 22 k-points) to 27 min (120 atoms, 4 k-points, bands at 14 k-points) on 16 vCPUs (AMD EPYC), summing to 35 min.", "r²SCAN single point with band energies, 2 runs (20 atoms, 24 k-points, bands at 1 k-point): 13 to 14 s each on 4 vCPUs (AMD EPYC).", "HSE06 single point with band energies (20 atoms, 24 k-points, bands at 5 k-points): 4.3 min on 16 vCPUs (Intel Xeon).", "HSE06 single point, 2 runs (40 atoms, 6 k-points, cell with vacuum): 8.2 to 16 min each on 16 vCPUs.", "HSE06 single point (80 atoms, 4 k-points, cell with vacuum): 62 min on 32 vCPUs (AMD EPYC).", "Together these used 65 vCPU-hours.", "These runs were for 4 cuts of its faces together."]}}